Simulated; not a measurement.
{"material": "amorphous Si₆₂N₃₈ at 2.332 g/cm³", "nominal_atomic_percent": {"N": 38.0, "Si": 62.0}, "how_its_cells_were_made": "Learned potentials (NEPs) cooled 6 melts of about 100 atoms (starting temperature 3200 to 3700 K) at 5.7 to 23 K/ps, at the stated density. Of several coolings of each, the amorphous one of lowest energy was annealed by the learned potential PET-MAD. The amorphous ones were 6 from NEP89. VASP, in r²SCAN+rVV10 without spin, then relaxed each glass's atoms at 0 K. Springs hindered gas molecules from forming while it was hot. The density is an input. So fast a quench leaves far more dangling bonds than a real film has, and the composition may really crystallise or unmix.", "cell": "Number 5 of 6. One cell's values scatter about the glass's.", "atoms_in_the_cell": {"N": 38, "Si": 62}, "structure": {"method": "A learned potential's quench, last relaxed in r²SCAN+rVV10 by our DFT code.", "cubic_cell_side_angstrom": 11.742, "positions_angstrom": {"N": [[9.62, 10.11, 2.79], [4.48, 11.67, 4.96], [7.54, 4.6, 10.15], [3.72, 1.62, 8.98], [2.09, 4.0, 11.3], [5.37, 6.44, 10.98], [0.0, 0.05, 3.41], [5.65, 4.22, 3.86], [6.58, 1.45, 9.33], [2.98, 8.13, 5.23], [6.94, 10.77, 10.9], [10.31, 6.88, 10.62], [0.84, 6.62, 0.65], [10.06, 7.39, 1.67], [9.87, 9.53, 0.02], [4.91, 9.16, 3.64], [8.46, 8.81, 9.48], [0.43, 9.35, 1.77], [6.22, 1.87, 2.47], [4.89, 1.81, 11.57], [2.6, 5.02, 2.09], [8.91, 1.06, 3.03], [7.09, 10.93, 2.0], [9.26, 0.39, 10.17], [4.88, 3.95, 10.0], [7.47, 8.25, 2.81], [5.2, 6.52, 2.44], [7.49, 1.51, 0.36], [11.73, 10.92, 10.11], [6.08, 4.22, 0.89], [10.59, 0.36, 0.89], [7.95, 5.53, 2.62], [5.58, 8.84, 0.88], [7.86, 7.4, 0.17], [2.74, 7.86, 2.33], [7.23, 10.25, 4.78], [5.0, 9.55, 6.57], [2.33, 10.34, 3.63]], "Si": [[10.82, 4.16, 1.69], [2.58, 8.78, 10.69], [3.21, 9.31, 6.51], [8.85, 1.04, 6.42], [6.09, 2.5, 0.87], [2.19, 5.49, 0.47], [7.57, 0.61, 10.61], [3.16, 4.41, 9.89], [3.68, 11.63, 9.39], [6.06, 10.5, 0.67], [5.75, 8.17, 2.49], [6.62, 0.95, 7.59], [9.13, 8.15, 10.95], [1.55, 8.17, 1.06], [3.65, 6.61, 10.74], [10.3, 4.4, 7.74], [11.17, 0.59, 7.0], [8.63, 3.75, 9.32], [6.07, 4.84, 10.93], [9.55, 8.83, 8.11], [1.04, 3.11, 4.77], [9.24, 4.5, 3.39], [2.73, 11.23, 5.09], [0.93, 6.05, 5.93], [2.54, 2.8, 8.3], [7.91, 9.89, 3.13], [4.33, 0.15, 0.01], [2.18, 0.35, 0.76], [0.01, 2.46, 8.34], [4.93, 1.47, 5.67], [11.5, 10.33, 8.42], [4.95, 4.78, 5.52], [10.9, 6.31, 0.49], [8.14, 10.51, 6.28], [5.06, 2.24, 9.91], [8.34, 7.08, 1.85], [10.21, 0.02, 2.59], [10.45, 9.09, 1.62], [6.27, 7.85, 11.36], [1.7, 11.02, 10.51], [6.21, 5.09, 2.45], [1.14, 10.81, 2.48], [1.07, 6.64, 8.08], [1.36, 3.82, 2.53], [3.14, 6.36, 5.12], [10.97, 2.1, 0.43], [1.75, 8.82, 8.38], [6.23, 2.58, 4.04], [5.47, 10.16, 4.95], [10.09, 1.98, 10.03], [3.46, 6.3, 2.82], [10.89, 4.61, 5.37], [5.59, 10.43, 7.97], [3.19, 3.14, 6.02], [3.17, 8.87, 3.65], [8.56, 2.27, 4.31], [10.32, 11.11, 11.18], [1.53, 2.59, 0.54], [10.63, 6.61, 8.86], [6.84, 9.44, 9.76], [0.65, 0.78, 4.9], [7.53, 0.85, 1.98]]}}, "density": {"method": "It's an input.", "g_per_cm3": 2.33}, "pressure": {"method": "The static pressure at that density, in r²SCAN+rVV10 by our DFT code.", "known_error": "It was within 1.5 GPa of VASP's in 19 films. It depends on the quench, and isn't a prediction of a deposited film's stress.", "gpa": -5.2}, "thermal_conductivity": {"method": "Calculated by the harmonic theory of Allen and Feldman, in r²SCAN+rVV10 without spin, by our plane-wave PAW DFT code. That relaxed the cell's atoms again at its volume, to 0.003 eV/Å, and found its force constants by perturbation theory, at 500 eV and the k-point (¼, ¼, ¼). They were interpolated to 4×4×4 wavevectors. The long-ranged forces of the Born charges are left out in this cell, where the filled and empty levels at that k-point, which may be a defect's, lie within 0.5 eV, and the levels there are smeared by 0.05 eV. A mode's diffusivity sums its couplings to the others by the heat flux, and we gave that sum's delta function a Gaussian's standard deviation of 1.4 meV, which is four spacings of the lower half of the modes. The modes have Bose–Einstein statistics, and the structure is frozen at every temperature. Anharmonicity, the long free paths of sound waves, any electrons' heat and a film's interfaces are left out.", "known_error": "It failed its check, and can read far too low. For 17 films of silicon nitride, silicon and carbon at room temperature, it gave a median 0.7 of the measured value, and 0.4 to 1.0 for eight in ten. It told them apart no better than one constant does. Hydrogenated silicon came out at a third of the measured value, and a bulk diamond-like carbon at under a tenth. Three carbon films read 0.8 to 1.5 at room temperature, and 0.4 to 0.9 at 100 K.", "cautions": ["Some of these results are doubtful; see the notes after them."], "at_300_k_w_per_m_k": 0.773, "along_x_y_and_z_at_300_k_w_per_m_k": [0.827, 0.838, 0.655], "by_temperature_w_per_m_k": {"100 K": 0.379, "150 K": 0.546, "200 K": 0.654, "250 K": 0.725, "300 K": 0.773, "400 K": 0.832, "500 K": 0.864, "600 K": 0.883}, "notes_on_the_results": {"cautions": ["In this cell, halving or doubling the Gaussian changes the value at 100 K by 15%."]}}, "notes_on_the_results": {"remarks": ["The cells that count have small voids, as 3% of their volume lies over 2.5 Å from any atom."]}, "run_times": ["r²SCAN+rVV10 relaxation, perturbation theory and Allen–Feldman sums in our DFT code (100 atoms): 675 s on 16 vCPUs (AMD EPYC)."]}